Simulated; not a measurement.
{"formula": "GeNb2Te4", "space_group": "P2_1/c", "property": "electric field gradients and quadrupole couplings", "method": {"name": "r²SCAN+rVV10", "program": "dft", "known_error": "In our tests on 74 crystals, 83 quadrupole couplings of various elements lay typically 10% from the measured ones, and within 25% four times in five, though small ones can be far off."}, "notes": ["The gradients are for atoms at rest. Vzz is the tensor's principal value of largest size. A coupling is the size of eQVzz/h, for the isotope's tabulated quadrupole moment Q (Stone, IAEA, INDC(NDS)-0833, 2021). A site's number counts its element's sites in the structure's order.", "Spin–orbit coupling is left out, which can move the gradients at and beside Te. In our tests it moved some heavy elements' by next to nothing, and Bi's in Bi₂Se₃ by over half."], "caution": "The crystal's structure or ground state is in some doubt; see the notes after the results.", "values": {"sites": {"Ge": {"Vzz_1e21_V_per_m2": -20.4, "asymmetry": 0.61, "isotope": "73Ge", "quadrupole_coupling_size_MHz": 96.8, "highest_NQR_line_MHz": 15.6}, "Nb1": {"Vzz_1e21_V_per_m2": -8.89, "asymmetry": 0.38, "Vzz_axis": "towards a neighbouring Nb", "isotope": "93Nb", "quadrupole_coupling_size_MHz": 68.8, "highest_NQR_line_MHz": 11.3}, "Nb2": {"Vzz_1e21_V_per_m2": -8.84, "asymmetry": 0.38, "Vzz_axis": "towards a neighbouring Nb", "isotope": "93Nb", "quadrupole_coupling_size_MHz": 68.4, "highest_NQR_line_MHz": 11.3}, "Te1": {"Vzz_1e21_V_per_m2": -18.7, "asymmetry": 0.62}, "Te2": {"Vzz_1e21_V_per_m2": -18.4, "asymmetry": 0.59}, "Te3": {"Vzz_1e21_V_per_m2": -18.6, "asymmetry": 0.57}, "Te4": {"Vzz_1e21_V_per_m2": -18.6, "asymmetry": 0.59}}}, "structure": {"cell": {"a": 6.483, "b": 7.947, "c": 15.053, "beta": 107.4}, "sites": [["Ge", "4e", 0.25, 0.1253, 0.2495], ["Nb", "4e", 0.144, 0.715, 0.7499], ["Nb", "4e", 0.3558, 0.0344, 0.7503], ["Te", "4e", 0.0564, 0.011, 0.3813], ["Te", "4e", 0.1266, 0.5112, 0.3819], ["Te", "4e", 0.3733, 0.7387, 0.1185], ["Te", "4e", 0.4447, 0.241, 0.1182]], "relaxed_in": "r²SCAN+rVV10", "starting_structure": "a calculated one from the Materials Project"}, "ground_state": {"method": "r²SCAN+rVV10", "program": "dft", "energy_above_hull_meV_per_atom": 0, "magnetic_order": "none"}, "notes_on_the_results": {"notes": ["By Löwdin's projections, Nb1's d orbitals hold 4.38 electrons, and dxy + dx²−y² − (dxz + dyz)/2 − dz² is −0.24, with z along the axis of Vzz; Nb2's d orbitals hold 4.38 electrons, and dxy + dx²−y² − (dxz + dyz)/2 − dz² is −0.24, with z along the axis of Vzz. These counts move charge from anions to cations, so they compare only between sites with like neighbours, and to about 0.03 electron. A positive imbalance makes Vzz more positive, but uneven p orbitals, which aren't counted, often outweigh it.", "The remaining notes are on the crystal's structure and ground state.", "The ground state's band edges weren't searched for again with spin–orbit coupling, so its gap with that may be too wide.", "In r²SCAN+rVV10, a gap as narrow as this crystal's is often half the real one, or less."]}, "run_times": {"this_property": ["r²SCAN+rVV10 single point with electric field gradients (28 atoms, 140 k-points): 41 s on 16 vCPUs (AMD EPYC).", "r²SCAN+rVV10 single point (28 atoms, 140 k-points): 75 s on 16 vCPUs (AMD EPYC).", "Together these used 31 vCPU-minutes."]}}